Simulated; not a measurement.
{"formula": "La2IrSi", "space_group": "P2_1/m", "property": "orbital make-up of the electronic states", "method": {"name": "r²SCAN, with Löwdin's projections of the states", "program": "our DFT code", "known_error": "In our tests on 61 crystals, our DFT code and VASP agreed within 0.05 eV on a centre and 1 point on a share nine times in ten, but another choice of orbitals often changes a share by 10 to 60% of itself, and typically moves a centre by 0.1 eV, or by 0.3 for an early metal's d and 0.7 for a metal's p."}, "notes": ["Our DFT code projects the states on free atoms' orbitals, made orthogonal by Löwdin's method, and our own script averages over energy, so counts and shares are approximate.", "A shell's centre is the mean energy of the middle 80% of its filled states, over all its element's atoms, and its marks are the means around their 10% and 90% points. Its count includes its share of the bonds, so a formally empty shell has one too.", "Energies are from the Fermi level, and states are counted down to −12 eV, or −17 for La 5d and Si 3p. A shell may have gaps between its marks, so its centre is a mean and needn't be a level. Weight in a distant band can pull a mark far out, and the centre too.", "Densities of states are of both spins, and are converged to about 5%, except beside narrow peaks and in dips. Those at the Fermi level are averaged over about 0.1 eV, so beside a steep edge they take in its tail.", "The rest of the states lies in shells that aren't named, such as most elements' outer s, or in no orbital, as between the atoms. Most metals' empty p shells aren't projected on, so their neighbours' counts and shares take in part of that weight.", "The d shell of La is wide enough to take in part of the neighbours' states, so its weight in the filled states and at the Fermi level can be too high.", "The f shell of La is empty in the free atom, so its count is mixed in from other states, and its weight in the filled states and at the Fermi level depends much on the projection.", "These states are calculated without spin–orbit coupling, which would split Ir 5d."], "values": {"filled_shells": {"La 5d": {"electrons_per_atom": 2.2, "centre_eV": -2.11, "lower_mark_eV": -5.5, "upper_mark_eV": -0.2}, "La 4f": {"electrons_per_atom": 0.2, "centre_eV": -1.75, "lower_mark_eV": -3.9, "upper_mark_eV": -0.2}, "Ir 5d": {"electrons_per_atom": 8.0, "centre_eV": -2.75, "lower_mark_eV": -4.0, "upper_mark_eV": -1.3}, "Si 3p": {"electrons_per_atom": 2.9, "centre_eV": -2.63, "lower_mark_eV": -4.6, "upper_mark_eV": -0.6}}, "states_at_the_fermi_level_per_eV_per_atom": 0.79, "mean_states_per_eV_per_atom_in_ranges_from_the_fermi_level": {"−1.5 to 0 eV": 0.74, "−0.3 to 0 eV": 0.78, "0 to 0.3 eV": 0.83, "0 to 1.5 eV": 0.89}, "shares_at_the_fermi_level_percent": {"La 5d": 57, "Ir 5d": 12, "Si 3p": 12, "La 4f": 6, "the rest": 13}, "states_at_the_fermi_level_per_eV_per_atom_of_its_element": {"La 5d": 0.91, "La 4f": 0.091, "Ir 5d": 0.39, "Si 3p": 0.38}}, "structure": {"cell": {"a": 5.577, "b": 4.424, "c": 8.366, "beta": 99.87}, "sites": [["La", "2e", 0.2152, 0.25, 0.433], ["La", "2e", 0.7283, 0.25, 0.9171], ["Ir", "2e", 0.1669, 0.25, 0.7815], ["Si", "2e", 0.6805, 0.25, 0.2735]], "relaxed_in": "r²SCAN", "starting_structure": "a calculated one from the Alexandria database"}, "ground_state": {"method": "r²SCAN", "program": "our DFT code", "energy_above_hull_meV_per_atom": 61, "magnetic_order": "none"}, "notes_on_the_results": {"notes": ["Within 1.5 eV of the Fermi level the density of states, per eV and atom and averaged over about 0.1 eV, is highest (1.17) at +1.15 eV. Within 1.5 eV of the Fermi level it is lowest (0.54) at −1.10 eV."]}, "run_times": {"this_property": ["Our DFT code, r²SCAN single point with density of states (8 atoms, 280 k-points, 1,440-point k-mesh for the density of states): 40 s on 16 vCPUs (AMD EPYC)."]}}